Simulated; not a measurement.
{"formula": "Sr2CaWO6", "space_group": "P2_1/c", "property": "relaxed structure and ground state", "method": {"name": "PBE+D3", "program": "dft", "in_general": "The crystal is relaxed with density functional theory in a plane-wave PAW code, using PBE+D3, with spin. That is PBE, a GGA functional, with the D3(BJ) correction for dispersion forces. DFT starts from a learned potential's guess (PET-MAD or PET-OMat) where that lies near the starting structure, and from the starting structure too where the guess goes far. A few collinear magnetic orders are tried wherever a moment survives, and the relaxation keeps the starting symmetry unless such an order lowers it. All this is at 0 K, for perfectly ordered crystals, without zero-point energy, spin–orbit coupling or a Hubbard U."}, "values": {"volume_Å3_per_atom": 13.88, "density_g_per_cm3": 5.92, "formation_energy_eV_per_atom": -2.896, "band_gap_eV": 3.18, "least_direct_gap_eV": 3.24, "magnetic_order": "none"}, "structure": {"cell": {"a": 5.755, "b": 5.887, "c": 10.024, "beta": 125.18}, "sites": [["Sr", "4e", 0.2385, 0.0444, 0.7484], ["Ca", "2a", 0, 0, 0], ["W", "2d", 0.5, 0, 0.5], ["O", "4e", 0.1882, 0.1867, 0.4588], ["O", "4e", 0.2682, 0.7307, 0.4504], ["O", "4e", 0.3584, 0.0289, 0.2727]], "relaxed_in": "PBE+D3", "starting_structure": "a measured one from the Crystallography Open Database", "before_relaxation": {"space_group": "P2_1/c", "cell": {"a": 5.8, "b": 5.813, "c": 10.047, "beta": 125.23}, "sites": [["Sr", "4e", 0.2488, 0.0358, 0.7498], ["Ca", "2a", 0, 0, 0], ["W", "2d", 0.5, 0, 0.5], ["O", "4e", 0.181, 0.169, 0.458], ["O", "4e", 0.299, 0.717, 0.46], ["O", "4e", 0.355, 0.018, 0.276]]}}, "measured": ["Measured at 293 K: a = 5.800 Å, b = 5.813 Å, c = 10.047 Å and β = 125.23° (Madariaga et al., Acta Crystallographica B, 2010; COD 2104688). The relaxed volume is 0.3% larger. In the measured cell, the relaxed fractional coordinates put every atom within 0.17 Å of its measured place."], "notes_on_the_results": {"notes": ["Relaxed Sr₂CaWO₆: space group P2_1/c, 20 atoms in the primitive cell, 13.88 Å³ per atom, 5.92 g/cm³", "Neighbours: Sr has 8 O at 2.49 to 2.92 Å [2 more O at 3.35 to 3.43 Å]. Ca has 6 O (4 at 2.29 and 2 at 2.31 Å) [CaO₆ octahedron]. W has 6 O at 1.94 Å [WO₆ octahedron]. O1 has 1 W at 1.94 Å, 1 Ca at 2.29 Å and 3 Sr (1 at 2.51, 1 at 2.78 and 1 at 2.87 Å). O2 has 1 W at 1.94 Å, 1 Ca at 2.31 Å and 3 Sr (1 at 2.52, 1 at 2.74 and 1 at 2.92 Å). O3 has 1 W at 1.94 Å, 1 Ca at 2.29 Å and 2 Sr at 2.49 and 2.58 Å. The shortest Sr–Ca distance is 3.37 Å and Sr–W 3.38 Å.", "DFT ends in this structure both from the starting structure and from a learned potential's guess.", "Formation energy: −2.896 eV per atom, from fcc Sr (space group Fm-3m), fcc Ca (space group Fm-3m), bcc W (space group Im-3m) and O₂ molecules.", "Magnetism: no moments survive from a start with parallel spins.", "Band gap (PBE+D3): 3.18 eV, indirect, from a point near k = (0.03, 0.37, 0.26) to Γ. The least direct gap is 3.24 eV, at Γ. Here k is in the reciprocal axes of the conventional cell."]}, "run_times": {"this_calculation": ["PBE+D3 single point, 3 runs (20 atoms): from 12 s (36 k-points, spin-polarised) to 18 s (150 k-points) on 4 vCPUs (AMD EPYC), summing to 42 s.", "PBE+D3 relaxation, 2 runs (20 atoms): 14 s (24 k-points, 4 steps) and 17 s (36 k-points, 5 steps) on 4 vCPUs (Intel Xeon).", "PBE+D3 single point with band energies (20 atoms, 36 k-points, bands at 97 k-points): 9 s on 16 vCPUs (AMD EPYC).", "PBE+D3 single point with band energies (20 atoms, 36 k-points, bands at 57 k-points): 14 s on 4 vCPUs (AMD EPYC).", "s-dftd3, D3 dispersion energies at several volumes (20 atoms): 1 s on 4 vCPUs (AMD EPYC).", "Together these used 8.3 vCPU-minutes."]}}